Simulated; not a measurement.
{"material": "amorphous Nb₀.₆Hf₀.₄O₁.₉₇N₀.₂₂ on GaN", "family": "amorphous insulators on GaN and silicon carbide", "design": {"channel": "GaN", "host": "Nb", "guest": "Hf", "share": 0.4, "nitrogen": 0.1}, "what": "one cell of amorphous Nb₀.₆Hf₀.₄O₁.₉₇N₀.₂₂", "formula": "Hf13Nb19N7O63", "method": "Quenched from the melt with the learned potential PET-MAD, which also gave the vibrations, and relaxed with its cell in r²SCAN (our DFT code). The gap with vibrations is from one snapshot, so its difference from the gap at rest is noisy. A gap is at Γ. It passes over one filled level for every 20 anions, and up to as many empty ones that are spread over fewer than ten atoms. The optical permittivity is from r²SCAN in VASP.", "check_against_measurements": {"summary": "Barriers for holes were compared with 18 photoemission values from three groups, mostly of simple oxides on GaN. A change of insulator within one group's values was 0.63 eV off, against 1.03 eV for predicting no change, but among the metal oxides alone it was hardly better than predicting no change. Barriers for electrons failed the same check (1.6 eV off, no better than no change), and oxynitrides, the interface's own dipole and the other properties are unchecked.", "properties": {"barrier for holes": {"bar": "missed, with an error in a change of 0.63 eV, where 0.5 was allowed and predicting no change gives 1.03", "least_change_taken_as_resolved": "0.65 eV"}}, "failed": {"barrier for electrons": "an error in a change of 1.63 eV, against a bar of 0.50 and 1.60 for predicting no change"}}, "known_limit": "Against 12 measured cases on GaN and SiC, ten of this method's conduction edges were within about 0.8 eV, as often high as low. MgO's was about 3 eV too low, and that of an oxide of Al and Ti 1.5 eV too high. So a change in the barrier for electrons between insulators was no better than predicting none.", "caveats": ["By our own rule, a cell is partly crystallised if its cations' strongest Bragg peak is over half a perfect crystal's. Glassy ones have 0.15 to 0.4 of it, and some lie between.", "The hybrid's gaps of these glasses can miss those of real films by about 2 eV either way. Silica's is 9.9 eV against a measured 8.9 (Afanas'ev and Stesmans, 2000), and MgO's barriers on GaN are 2.3 eV for holes and 0.1 for electrons, against a measured 1.2 and 2.8 (Supardan and colleagues, 2019)."], "quench_ps": 14.1, "partly_crystallised": false, "gap_ev": {"r2scan": 3.149, "hse06": 4.016, "dielectric_dependent_pbe0": 4.579, "dielectric_dependent_pbe0_with_vibrations": 4.099}, "cations": {"Hf": {"anions_around": 6.077, "median_bond_angstrom": 2.095}, "Nb": {"anions_around": 5.368, "median_bond_angstrom": 1.962}}, "largest_force_left_ev_angstrom": 0.031, "structure_from_learned_potential": {"lattice_angstrom": [[11.536, 0.0, 0.0], [0.0, 11.536, 0.0], [0.0, 0.0, 11.536]], "sites_fractional": [["O", 0.3704, 0.025, 0.0176], ["O", 0.7511, 0.2159, 0.8546], ["O", 0.1762, 0.6979, 0.8023], ["O", 0.7568, 0.9817, 0.8695], ["Nb", 0.3557, 0.6372, 0.5017], ["Nb", 0.7892, 0.9258, 0.5741], ["N", 0.2958, 0.2965, 0.0269], ["Nb", 0.7904, 0.3071, 0.4008], ["O", 0.7007, 0.7913, 0.5158], ["O", 0.7734, 0.8, 0.0425], ["Hf", 0.2606, 0.9209, 0.3511], ["O", 0.0381, 0.6117, 0.6364], ["Nb", 0.1073, 0.1042, 0.8673], ["O", 0.1164, 0.7895, 0.0743], ["O", 0.1638, 0.4435, 0.7663], ["Hf", 0.2298, 0.9206, 0.0521], ["Hf", 0.0319, 0.5674, 0.8071], ["Nb", 0.7898, 0.4566, 0.674], ["N", 0.1256, 0.0905, 0.0345], ["Nb", 0.5064, 0.058, 0.0981], ["O", 0.0957, 0.8113, 0.3435], ["O", 0.6523, 0.5785, 0.6595], ["O", 0.5516, 0.6977, 0.0559], ["Hf", 0.0594, 0.8421, 0.7639], ["O", 0.338, 0.7693, 0.9899], ["O", 0.4482, 0.5143, 0.1273], ["O", 0.4262, 0.9499, 0.3918], ["O", 0.2421, 0.049, 0.2174], ["N", 0.657, 0.3685, 0.7401], ["N", 0.6396, 0.2504, 0.3657], ["O", 0.9368, 0.702, 0.4408], ["N", 0.7851, 0.4234, 0.5202], ["O", 0.4918, 0.7409, 0.5074], ["Hf", 0.5899, 0.7422, 0.6571], ["N", 0.433, 0.3414, 0.7975], ["O", 0.2115, 0.2107, 0.8104], ["O", 0.8951, 0.9426, 0.4457], ["O", 0.506, 0.5737, 0.8464], ["O", 0.3189, 0.3443, 0.2696], ["N", 0.8597, 0.3706, 0.2651], ["Nb", 0.3015, 0.427, 0.1323], ["Nb", 0.8432, 0.0936, 0.8011], ["Hf", 0.3758, 0.3524, 0.4423], ["Hf", 0.1026, 0.4441, 0.588], ["O", 0.3938, 0.5349, 0.3898], ["O", 0.5919, 0.9634, 0.2181], ["O", 0.7328, 0.8095, 0.2806], ["Nb", 0.801, 0.6983, 0.9085], ["O", 0.4637, 0.8063, 0.7769], ["Nb", 0.6417, 0.8171, 0.1353], ["Nb", 0.089, 0.719, 0.4894], ["O", 0.274, 0.7708, 0.4535], ["O", 0.8024, 0.0832, 0.6449], ["O", 0.1883, 0.5776, 0.4954], ["O", 0.5969, 0.1533, 0.0164], ["O", 0.5731, 0.9152, 0.0113], ["O", 0.5166, 0.7509, 0.2556], ["O", 0.8511, 0.5776, 0.7941], ["Nb", 0.5427, 0.1231, 0.3763], ["Hf", 0.5782, 0.8515, 0.3899], ["O", 0.9611, 0.7438, 0.8701], ["O", 0.9586, 0.9738, 0.238], ["O", 0.1302, 0.3608, 0.1464], ["Hf", 0.3898, 0.6953, 0.1433], ["O", 0.6368, 0.915, 0.673], ["O", 0.8907, 0.1758, 0.4281], ["O", 0.7403, 0.5722, 0.9922], ["O", 0.4635, 0.1462, 0.2284], ["Hf", 0.3455, 0.6764, 0.8406], ["O", 0.0294, 0.3785, 0.4458], ["O", 0.3043, 0.8393, 0.1999], ["O", 0.3873, 0.6047, 0.6636], ["O", 0.9536, 0.4133, 0.6984], ["O", 0.0644, 0.1998, 0.2651], ["O", 0.038, 0.556, 0.9874], ["O", 0.2411, 0.5917, 0.1526], ["Nb", 0.1889, 0.1876, 0.1439], ["O", 0.1081, 0.8345, 0.5996], ["O", 0.6451, 0.0069, 0.4467], ["Nb", 0.5221, 0.4586, 0.7042], ["O", 0.3045, 0.5153, 0.9313], ["Nb", 0.0188, 0.3852, 0.2832], ["O", 0.5332, 0.1031, 0.8094], ["O", 0.8841, 0.8523, 0.6724], ["O", 0.9691, 0.1857, 0.8798], ["O", 0.9292, 0.7022, 0.174], ["O", 0.6837, 0.7574, 0.8216], ["Nb", 0.2853, 0.3616, 0.8641], ["Hf", 0.5749, 0.5289, 0.9971], ["Nb", 0.0683, 0.6415, 0.1196], ["Hf", 0.9118, 0.8117, 0.3053], ["O", 0.0031, 0.0125, 0.7641], ["Hf", 0.5804, 0.9402, 0.8346], ["O", 0.0534, 0.5408, 0.2604], ["O", 0.1372, 0.03, 0.4259], ["O", 0.5805, 0.3609, 0.9847], ["O", 0.1711, 0.9352, 0.8745], ["O", 0.4925, 0.4158, 0.5542], ["Nb", 0.9961, 0.0683, 0.3611], ["O", 0.4259, 0.1887, 0.4659], ["Nb", 0.5897, 0.2508, 0.8642], ["O", 0.2477, 0.3591, 0.5456]]}, "structure_after_r2scan": {"lattice_angstrom": [[11.452, 0.034, -0.053], [0.034, 11.46, 0.273], [-0.053, 0.273, 11.594]], "sites_fractional": [["O", 0.3796, 0.019, 0.0337], ["O", 0.748, 0.2345, 0.836], ["O", 0.1795, 0.7021, 0.7997], ["O", 0.7561, 0.9908, 0.8642], ["Nb", 0.3664, 0.6372, 0.4843], ["Nb", 0.7846, 0.9394, 0.5769], ["N", 0.2987, 0.2945, 0.0388], ["Nb", 0.7973, 0.3203, 0.4051], ["O", 0.7026, 0.8011, 0.522], ["O", 0.7798, 0.7745, 0.0329], ["Hf", 0.2677, 0.921, 0.3505], ["O", 0.0413, 0.5865, 0.6365], ["Nb", 0.1054, 0.1002, 0.882], ["O", 0.1146, 0.7866, 0.0658], ["O", 0.1427, 0.4298, 0.7808], ["Hf", 0.2433, 0.9005, 0.0377], ["Hf", 0.0486, 0.5778, 0.8154], ["Nb", 0.7832, 0.4503, 0.6675], ["N", 0.1384, 0.0694, 0.0465], ["Nb", 0.5215, 0.0581, 0.0988], ["O", 0.1048, 0.8, 0.3484], ["O", 0.6455, 0.5834, 0.6637], ["O", 0.5617, 0.6791, 0.0712], ["Hf", 0.0535, 0.855, 0.7591], ["O", 0.3473, 0.7586, 0.9947], ["O", 0.4462, 0.5007, 0.1281], ["O", 0.4362, 0.9529, 0.3819], ["O", 0.2665, 0.0814, 0.2474], ["N", 0.6329, 0.3656, 0.7084], ["N", 0.6426, 0.2653, 0.3806], ["O", 0.9436, 0.6941, 0.4503], ["N", 0.7778, 0.4448, 0.5126], ["O", 0.5029, 0.7394, 0.4905], ["Hf", 0.5791, 0.7479, 0.6549], ["N", 0.4205, 0.3518, 0.7889], ["O", 0.2078, 0.2098, 0.8253], ["O", 0.8941, 0.9408, 0.449], ["O", 0.5018, 0.5687, 0.8535], ["O", 0.304, 0.3592, 0.2954], ["N", 0.8576, 0.3789, 0.2621], ["Nb", 0.2951, 0.4257, 0.1433], ["Nb", 0.8418, 0.1085, 0.8004], ["Hf", 0.345, 0.3365, 0.4656], ["Hf", 0.0797, 0.4186, 0.6013], ["O", 0.3848, 0.6049, 0.3336], ["O", 0.6167, 0.9629, 0.2071], ["O", 0.7429, 0.8042, 0.2787], ["Nb", 0.8037, 0.6818, 0.896], ["O", 0.4647, 0.8182, 0.786], ["Nb", 0.6536, 0.8086, 0.1283], ["Nb", 0.0984, 0.7065, 0.4958], ["O", 0.2787, 0.7772, 0.4735], ["O", 0.8005, 0.0939, 0.6432], ["O", 0.2068, 0.5648, 0.5017], ["O", 0.6043, 0.1388, 0.9918], ["O", 0.5788, 0.9066, 0.0082], ["O", 0.5266, 0.7656, 0.2498], ["O", 0.8659, 0.5633, 0.787], ["Nb", 0.5481, 0.1372, 0.3805], ["Hf", 0.5926, 0.8581, 0.3813], ["O", 0.9626, 0.7439, 0.8598], ["O", 0.9635, 0.9741, 0.2441], ["O", 0.1281, 0.3614, 0.1447], ["Hf", 0.4001, 0.6837, 0.1649], ["O", 0.6305, 0.9239, 0.6712], ["O", 0.8892, 0.1786, 0.4298], ["O", 0.7404, 0.5508, 0.9767], ["O", 0.4957, 0.1581, 0.2227], ["Hf", 0.3519, 0.6829, 0.8408], ["O", 0.0194, 0.3752, 0.4443], ["O", 0.3009, 0.8369, 0.2023], ["O", 0.4114, 0.6375, 0.6663], ["O", 0.9297, 0.3651, 0.679], ["O", 0.0589, 0.1984, 0.2642], ["O", 0.023, 0.5587, 0.9926], ["O", 0.2386, 0.5877, 0.1422], ["Nb", 0.1871, 0.1816, 0.1488], ["O", 0.1015, 0.8221, 0.6022], ["O", 0.6542, 0.0167, 0.4398], ["Nb", 0.5054, 0.4747, 0.6997], ["O", 0.2937, 0.5158, 0.9237], ["Nb", 0.0188, 0.3827, 0.282], ["O", 0.5183, 0.1101, 0.7931], ["O", 0.8839, 0.8661, 0.6769], ["O", 0.963, 0.1757, 0.9036], ["O", 0.934, 0.7047, 0.1847], ["O", 0.6879, 0.7515, 0.8116], ["Nb", 0.2787, 0.3607, 0.8748], ["Hf", 0.5752, 0.516, 0.0014], ["Nb", 0.0651, 0.6407, 0.1208], ["Hf", 0.9188, 0.8092, 0.3148], ["O", 0.0039, 0.0269, 0.7646], ["Hf", 0.5792, 0.9501, 0.832], ["O", 0.0615, 0.5381, 0.2649], ["O", 0.1374, 0.022, 0.4265], ["O", 0.5706, 0.3499, 0.9713], ["O", 0.176, 0.9355, 0.8687], ["O", 0.437, 0.4631, 0.5395], ["Nb", 0.9933, 0.0663, 0.3663], ["O", 0.4266, 0.1887, 0.4768], ["Nb", 0.5789, 0.253, 0.8452], ["O", 0.2191, 0.3188, 0.5688]]}, "run_times": ["r²SCAN and HSE06 on the channel's crystal in our DFT code (4 atoms): 11 s on 16 vCPUs (Intel Xeon).", "melt, quench and vibrations of the glass with PET-MAD, 6 runs (102 atoms): 1,365 to 2,168 s each on 4 vCPUs (AMD EPYC, Intel Xeon).", "r²SCAN relaxation of the glass in our DFT code, 6 runs (102 atoms): 364 to 1,121 s each on 16 vCPUs (AMD EPYC, Intel Xeon).", "levels of the glass in our DFT code, once with HSE06 and twice with dielectric-dependent PBE0, 6 runs (102 atoms): 673 to 873 s each on 16 vCPUs (Intel Xeon).", "melt and quench of the insulator on the channel with PET-MAD, 10 runs (282 atoms): 550 to 1,756 s each on 16 vCPUs (AMD EPYC, Intel Xeon).", "r²SCAN relaxation of the stack in our DFT code, 10 runs (372 atoms): 500 to 2,485 s each on 16 vCPUs (AMD EPYC, Intel Xeon)."]}